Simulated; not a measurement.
{"formula": "V7Sn", "space_group": "I4/mmm", "property": "plasma frequency and Fermi velocity", "method": {"name": "r²SCAN", "program": "The DFT code and BoltzTraP2 26.3.1", "known_error": "In our tests on 28 metals, its plasma frequencies missed the measured ones by 13% in the median and were mostly too high, most of all in the magnets Fe and FeSn, at 1.7 and 2.6 times the measured."}, "notes": ["BoltzTraP2 interpolated the bands from 766 irreducible k-points. The sums over the Fermi surface are at 300 K, without spin–orbit coupling, averaged over magnetic domains. The plasma frequency is Drude's, unscreened. All electrons are taken to have one mean free path λ, which isn't calculated. Correlations that make electrons heavier are left out.", "These are the figures of the magnetic order that is given, and can change much with that order.", "The remaining notes are on the crystal's structure and ground state.", "r²SCAN can give a metal moments that are too large, or that the real one lacks, and can choose the wrong order."], "caution": "The crystal's structure or ground state is in some doubt; see the notes after the results.", "structure": {"cell": {"a": 4.309, "c": 12.468}, "sites": [["V", "2a", 0, 0, 0], ["V", "4e", 0, 0, 0.248], ["V", "8g", 0, 0.5, 0.1378], ["Sn", "2b", 0, 0, 0.5]], "relaxed_in": "r²SCAN", "starting_structure": "a calculated one from the Alexandria database"}, "values": {"plasma_frequency_eV": 3.0, "rms_fermi_velocity_1e5_m_per_s": 2.33, "resistivity_times_mean_free_path_1e-16_ohm_m2": 14.0, "lowest_plasma_frequency_eV": 2.28, "highest_plasma_frequency_eV": 3.31, "resistivity_times_mean_free_path_along_best_axis_1e-16_ohm_m2": 11.7, "resistivity_times_mean_free_path_along_worst_axis_1e-16_ohm_m2": 23.6, "spin_polarisation_of_current_percent": -7}, "ground_state": {"method": "r²SCAN", "program": "dft", "energy_above_hull_meV_per_atom": 10, "magnetic_order": "ferrimagnetic", "kind_of_order_is_decided_in_this_method": false}, "notes_on_the_results": {"notes": ["The plasma frequency is 3.31 eV in the ab plane and 2.28 along c, with a root mean square of 3.00.", "The resistivity times λ is 11.7 × 10⁻¹⁶ Ω m² in the ab plane and 23.6 along c, with a harmonic mean of 14.0.", "The mean plasma frequency is 2.04 eV for the majority spin and 2.20 eV for the minority spin, which add in squares. In these sums the two spins have 0.45 and 0.47 states per eV and atom, with root-mean-square velocities of 2.26 and 2.40 × 10⁵ m/s. With one relaxation time, the current's spin polarisation is 7%, in favour of the minority spin.", "The remaining notes are on the crystal's structure and ground state.", "The magnetic order is undecided, since most of the net moment is that of V spins, alone or in chains or layers, on which the other spins' couplings largely cancel, and no order was obtained that differs only in that these alternate.", "In its magnetic order, a distortion strains the crystal by up to 0.4%, which is averaged out in the structure that is given."]}, "run_times": {"this_property": ["r²SCAN single point with band energies, 5 runs (8 atoms, 768 k-points, spin-polarised): from 15 s (bands at 112 k-points) to 32 s (bands at 766 k-points) on 16 vCPUs (AMD EPYC), summing to 1.9 min.", "BoltzTraP2, band interpolation and Boltzmann transport, 3 runs (8 atoms): from 5 s (13 bands, 112 irreducible k-points) to 11 s (14 bands, 766 irreducible k-points) on 4 vCPUs (AMD EPYC), summing to 22 s.", "Together these used 32 vCPU-minutes."]}}